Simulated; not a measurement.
{"formula": "Co2ZnGe2", "space_group": "Pmma", "property": "magnetic ground state among collinear orders", "method": {"name": "r²SCAN", "program": "dft", "known_error": "On metals of V to Ni other than oxides and halides in our tests, it told rightly whether a magnet has a net moment or is an antiferromagnet in 82 of 96, made strong magnets' net moments 14% too large on average, and gave moments to 13 of 22 that have no magnetic order. Its competing phases and elements may have used any of our builds. Put on one zero, their energies agreed within 0.13 meV per atom in nine of ten, but about one magnetic run in fifty ended in another state."}, "notes": ["The moments are spins alone, and a site's is that within a sphere whose radius is about 0.4 of its atom's shortest bond.", "A label such as Co1 counts that element's sites, in the structure's order.", "r²SCAN puts the magnetic metals Cr, Fe and Co too low in energy beside many of their compounds, so one that has been made can seem unstable, most of all where that element is among its competing phases.", "Plain r²SCAN's moments in the antiferromagnetic metals that we tested were about right where the measured ones are large, but 1 to 2 μB too high where those are about 2 μB or less. Plain r²SCAN also gives moments, small or large, to many metals that have no magnetic order."], "caution": "Some of these results are doubtful; see the notes after them.", "structure": {"cell": {"a": 5.01, "b": 3.878, "c": 6.751}, "sites": [["Co", "2a", 0, 0, 0], ["Co", "2e", 0.25, 0, 0.3456], ["Zn", "2d", 0, 0.5, 0.5], ["Ge", "2e", 0.25, 0, 0.7062], ["Ge", "2f", 0.25, 0.5, 0.1107]], "relaxed_in": "r²SCAN", "starting_structure": "a calculated one, made by putting other elements into a structure from the Materials Project or the Crystallography Open Database and relaxing it with the learned potential PET-OMat"}, "values": {"magnetic_order": "antiferromagnetic", "kind_of_order_is_decided_in_this_method": true, "net_moment_μB_per_formula_unit": 0.0, "site_moments_μB": {"Co1": [0.39, -0.39], "Co2": [1.04, -1.04]}, "list_of_orders": [{"order": "the ground state's order (spins opposed in none of the Co1–Co1 pairs at 2.51 Å, none of the Co2–Co2 pairs at 3.25 Å, all of the Co1–Co1 pairs at 3.88 Å and none of the Co2–Co2 pairs at 5.28 Å)", "energy_meV_per_magnetic_atom": -32}, {"order": "parallel spins", "energy_meV_per_magnetic_atom": 0}, {"order": "spins opposed in none of the Co1–Co1 pairs at 2.51 Å, all of the Co2–Co2 pairs at 3.25 Å, all of the Co1–Co1 pairs at 3.88 Å and none of the Co2–Co2 pairs at 5.28 Å", "energy_meV_per_magnetic_atom": 6.6}, {"order": "spins opposed in all of the Co1–Co1 pairs at 2.51 Å, none of the Co2–Co2 pairs at 3.25 Å, all of the Co1–Co1 pairs at 3.88 Å and all of the Co2–Co2 pairs at 5.28 Å", "energy_meV_per_magnetic_atom": 13.2}]}, "ground_state": {"method": "r²SCAN", "program": "dft", "energy_above_hull_meV_per_atom": 67}, "notes_on_the_results": {"notes": ["By their coarse meshes of k-points, the list's energies can be several meV off.", "Spins are parallel out to 3.26 Å, and opposed in all of the Co2–Co2 pairs at 3.88 Å and in none at 5.01 Å. That leaves out the Co atoms with smaller moments. The spins form alternating (010) layers, 3.9 Å apart.", "This is the lowest state found from 15 collinear starts. The list's distances and energies, per magnetic atom, are from rougher runs with fewer k-points, on the structure relaxed from parallel spins. With the two compared states relaxed and with the full k-points, this state lies 34 meV per magnetic atom below parallel spins. The list leaves out further states, from +46 up. The atoms that count as magnetic here are half of the Co."]}}